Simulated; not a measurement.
{"formula": "Zr4CoGe3", "space_group": "Pm", "property": "magnetic ground state among collinear orders", "method": {"name": "r²SCAN", "program": "dft", "known_error": "On metals of V to Ni other than oxides and halides in our tests, it told rightly whether a magnet has a net moment or is an antiferromagnet in 82 of 96, made strong magnets' net moments 14% too large on average, and gave moments to 13 of 22 that have no magnetic order. Its competing phases and elements may have used any of our builds. Put on one zero, their energies agreed within 0.13 meV per atom in nine of ten, but about one magnetic run in fifty ended in another state."}, "notes": ["The moments are spins alone, and a site's is that within a sphere whose radius is about 0.4 of its atom's shortest bond.", "A label such as Zr2 counts that element's sites, in the structure's order.", "r²SCAN puts the magnetic metals Cr, Fe and Co too low in energy beside many of their compounds, so one that has been made can seem unstable, most of all where that element is among its competing phases.", "Plain r²SCAN's moments in the antiferromagnetic metals that we tested were about right where the measured ones are large, but 1 to 2 μB too high where those are about 2 μB or less. Plain r²SCAN also gives moments, small or large, to many metals that have no magnetic order."], "caution": "Some of these results are doubtful; see the notes after them.", "values": {"magnetic_order": "antiferromagnetic", "kind_of_order_is_decided_in_this_method": true, "net_moment_μB_per_formula_unit": 0.0, "site_moments_μB": {"Zr2": [0.07, -0.07], "Co": [1.41, -1.41]}, "list_of_orders": [{"order": "the ground state's order (spins opposed in all of the Co–Co pairs at 3.83 Å, all at 5.41 Å and none at 7.12 Å)", "energy_meV_per_magnetic_atom": -30}, {"order": "spins opposed in all of the Co–Co pairs at 3.83 Å, all at 5.41 Å and all at 7.12 Å", "energy_meV_per_magnetic_atom": -18.7}, {"order": "spins opposed in none of the Co–Co pairs at 3.83 Å, all at 5.41 Å and none at 7.12 Å", "energy_meV_per_magnetic_atom": -11.2}, {"order": "spins opposed in none of the Co–Co pairs at 3.83 Å, all at 5.41 Å and all at 7.12 Å", "energy_meV_per_magnetic_atom": -5.7}, {"order": "parallel spins", "energy_meV_per_magnetic_atom": 0}]}, "structure": {"cell": {"a": 5.396, "b": 3.82, "c": 7.158, "beta": 90.2}, "sites": [["Zr", "1a", 0, 0, 0], ["Zr", "1a", 0.2568, 0, 0.513], ["Zr", "1b", 0.5045, 0.5, 0.8498], ["Zr", "1b", 0.7435, 0.5, 0.3752], ["Co", "1a", 0.7291, 0, 0.6412], ["Ge", "1a", 0.5265, 0, 0.1338], ["Ge", "1b", 0.0058, 0.5, 0.7225], ["Ge", "1b", 0.2218, 0.5, 0.2304]], "relaxed_in": "r²SCAN", "starting_structure": "a calculated one from the Open Quantum Materials Database"}, "ground_state": {"method": "r²SCAN", "program": "dft", "energy_above_hull_meV_per_atom": 88}, "notes_on_the_results": {"notes": ["By their coarse meshes of k-points, the list's energies can be several meV off.", "Spins are opposed in all of the Co–Co pairs at 3.82 Å and in all at 5.40 Å. The spins form alternating (110) layers, 3.1 Å apart.", "This is the lowest state found from nine collinear starts. The list's distances and energies, per Co, are from rougher runs with fewer k-points, on the structure relaxed from parallel spins. With the two compared states relaxed and with the full k-points, this state lies 41 meV per Co below parallel spins. The list leaves out further states, from −0.2 up."]}}